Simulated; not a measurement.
{"formula": "CaAgAl4", "space_group": "Cmcm", "property": "electric field gradients and quadrupole couplings", "method": {"name": "r²SCAN", "program": "dft", "known_error": "In our tests on 74 crystals, 83 quadrupole couplings of various elements lay typically 10% from the measured ones, and within 25% four times in five, though small ones can be far off."}, "notes": ["The gradients are for atoms at rest. Vzz is the tensor's principal value of largest size. A coupling is the size of eQVzz/h, for the isotope's tabulated quadrupole moment Q (Stone, IAEA, INDC(NDS)-0833, 2021). A site's number counts its element's sites in the structure's order."], "caution": "Some of these results are doubtful; see the notes after them.", "values": {"sites": {"Ca": {"Vzz_1e21_V_per_m2": 1.68, "asymmetry": 0.01, "isotope": "43Ca", "quadrupole_coupling_size_MHz": 1.66, "highest_NQR_line_MHz": 0.355}, "Ag": {"Vzz_1e21_V_per_m2": 1.65, "asymmetry": 0.24}, "Al1": {"Vzz_1e21_V_per_m2": -2.1, "asymmetry": 0.63, "Vzz_axis": "at 14° to its shortest bond (to Al)", "isotope": "27Al", "quadrupole_coupling_size_MHz": 7.44, "highest_NQR_line_MHz": 2.09}, "Al2": {"Vzz_1e21_V_per_m2": -2.05, "asymmetry": 0.13, "Vzz_axis": "along b (towards a neighbouring Ag)", "isotope": "27Al", "quadrupole_coupling_size_MHz": 7.25, "highest_NQR_line_MHz": 2.17}, "Al3": {"Vzz_1e21_V_per_m2": -1.8, "asymmetry": 0.21, "Vzz_axis": "towards a neighbouring Al", "isotope": "27Al", "quadrupole_coupling_size_MHz": 6.37, "highest_NQR_line_MHz": 1.9}}}, "structure": {"cell": {"a": 4.244, "b": 15.76, "c": 6.946}, "sites": [["Ca", "4c", 0, 0.3789, 0.25], ["Ag", "4c", 0, 0.7302, 0.25], ["Al", "4a", 0, 0, 0], ["Al", "4c", 0, 0.5677, 0.25], ["Al", "8f", 0, 0.1742, 0.0566]], "relaxed_in": "r²SCAN", "starting_structure": "a calculated one from the Alexandria database"}, "ground_state": {"method": "r²SCAN", "program": "dft", "energy_above_hull_meV_per_atom": 68, "magnetic_order": "none"}, "notes_on_the_results": {"notes": ["By Löwdin's projections, Al1's p orbital along the axis of Vzz holds 0.79 electrons, and the two across it 0.68 each on average; Al2's p orbital along the axis of Vzz holds 0.83 electrons, and the two across it 0.67 each on average; Al3's p orbital along the axis of Vzz holds 0.87 electrons, and the two across it 0.76 each on average. These counts move charge from anions to cations, so they compare only between sites with like neighbours, and to about 0.03 electron. In our tests an imbalance of under 0.2 electron followed the gradient poorly.", "At Ca and Ag, a coarser mesh of k-points may change the gradient by up to a quarter, or by 0.04 × 10²¹ V/m² where it is small."]}, "run_times": {"this_property": ["r²SCAN single point with electric field gradients, 2 runs (12 atoms): 7 s (384 k-points) and 10 s (800 k-points) on 16 vCPUs (AMD EPYC).", "r²SCAN single point (12 atoms, 384 k-points): 9 s on 16 vCPUs (AMD EPYC).", "Together these used 6.9 vCPU-minutes."]}}